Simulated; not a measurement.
{"formula": "Hf6CuP2", "space_group": "P-62m", "property": "optical response and colour of a metal", "method": {"name": "r²SCAN", "program": "dft", "known_error": "In our tests on 21 metals, its reflectance near 633 nm missed the measured one by 4 percentage points in the median, but by 19 to 28 in copper, TiN and AuAl₂, and in an earlier test by 38 in VN."}, "notes": ["The spectrum is that of independent particles, without local fields or spin–orbit coupling. The free electrons' damping isn't calculated, but taken as 0.1 eV. The transitions between bands are smeared by 0.1 eV, and their lifetimes, which would smooth peaks and dips, are left out.", "A reflectance is a flat surface's at normal incidence, and the colour is that of its mirror reflection in daylight. They and ε are means over polarisations. The film is free-standing and has that mean ε, and the sunlight is AM1.5G. The sphere is far smaller than the wavelength, and a value for a range is a mean over photon energy.", "The lowest plasmon is taken as the first energy at which ε₁ rises through zero with an ε₂ under 2, or under 5 if that zero is sharp. The strongest peak of energy loss can lie far higher. Over 8 eV ε₁ often grazes zero, so the plasmon can be many eV wide, and another zero could have counted. Its energy hasn't been tested against measurement."], "structure": {"cell": {"a": 7.228, "c": 3.609}, "sites": [["Hf", "3f", 0.4125, 0, 0], ["Hf", "3g", 0.7459, 0, 0.5], ["Cu", "1a", 0, 0, 0], ["P", "2d", "1/3", "2/3", 0.5]], "relaxed_in": "r²SCAN", "starting_structure": "a calculated one from the Alexandria database"}, "values": {"unscreened_plasma_energy_of_free_electrons_eV": 3.33, "least_unscreened_plasma_energy_over_polarisations_eV": 2.37, "polarisation_of_plasmon_and_onset": "along c", "lowest_plasmon_eV": 18.75, "interband_onset_eV": null, "reflectance_percent": {"450 nm": 49, "550 nm": 51, "633 nm": 54, "650 nm": 53}, "permittivity_at_633_nm": {"ε1": 3.7, "ε2": 23}, "interband_ε2": {"0.5 eV": 38, "0.75 eV": 23, "1 eV": 21, "1.25 eV": 26, "1.5 eV": 26, "2 eV": 22, "3 eV": 14, "5 eV": 13}, "colour_CIELAB": {"L*": 77, "a*": 1, "b*": 2, "C*": 2}, "sunlight_absorbed_by_an_opaque_piece_percent": 46, "daylight_through_a_10_nm_film_percent": 23, "width_of_hyperbolic_range_eV": 0.0, "absorption_of_a_small_sphere_in_water_um2_per_um3": {"400 to 700 nm": 14, "700 to 1350 nm": 4.7}, "mean_interband_ε2_from_800_to_2500_nm": 25}, "ground_state": {"method": "r²SCAN", "program": "dft", "energy_above_hull_meV_per_atom": 63, "magnetic_order": "none"}, "notes_on_the_results": {"notes": ["The free electrons' plasma energy is 3.33 eV (2.4 across c and 4.7 along c). The plasmon is given for light polarised along c, where the crystal conducts best. That polarisation's ε₁ first rises through zero at 0.97 eV, but with an ε₂ of 18 that is too damped to count as a plasmon. The lowest zero that is sharp, or has little loss, is the plasmon at 18.75 eV.", "Up to 8 eV, the mean ε₂ of the transitions between bands has local peaks of 27 at 1.4 eV and 13 at 5.1 eV. For light polarised along c, the ε₂ of the transitions between bands is already over 1 at 0.3 eV, the lowest energy that is looked at, so no onset is given. A clear window, in which it stays under 1 just above the plasmon, is looked for only where the plasmon lies under 5 eV.", "At 633 nm, by axis, ε is 6.9 + 22i across c and −2.7 + 25i along c. Depending on the polarisation, it reflects 51% across c and 59% along c, a contrast of 8 points.", "The absorption of a small sphere of it in water has no strong, clear peak between 0.5 and 5 eV, but rises to 36 μm² per μm³ by 5 eV. The sphere's plasmon needs ε₁ near −3.5 and a small ε₂.", "From 1.88 eV to 2.72 eV, ε₁ is negative for one polarisation and positive for another, and that is the widest of several such stretches. But to count as hyperbolic it has to be larger in size than ε₂ in both, and no such range is 0.05 eV wide. Within that stretch it comes nearest at 2.36 eV, where ε is 6.7 + 19i across c and −2.8 + 17i along c."]}, "run_times": {"this_property": ["r²SCAN single point with independent-particle optics (9 atoms, 432 k-points, 173 bands, k·p interpolation between the k-points): 3.1 min on 4 vCPUs (Intel Xeon)."]}}